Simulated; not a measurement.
{"formula": "CaPtAl6", "space_group": "P4/mmm", "property": "Bader charges", "method": {"name": "r²SCAN, with Bader's analysis of an all-electron density by linearised augmented plane waves (LAPW), on the structure that was relaxed by PAW", "program": "The DFT code, after a first analysis in the DFT code", "known_error": "LAPW is used since a first analysis by PAW showed a very flat density between the atoms. There a small change of the density can create, remove or multiply the electrons outside the atoms, and the DFT code warns that even a small error or strain can change an atom's charge by over 1 e. We give no figure for LAPW's own error, and these values are for one functional, one volume and one k-mesh, and for its default basis. A larger basis can still change or remove a faint maximum."}, "notes": ["Sites are numbered by element in the order of the structure's list, and are given only where an element's atoms differ by 0.05 e or more.", "A Bader charge is not an oxidation state: in a salt it's usually smaller, and in an alloy it also counts how the atoms share the space.", "Our own script averages the atoms' charges, and gives any maximum of the density on a bond between two like atoms of a non-metal or metalloid to those atoms.", "Electrons between the atoms, as in an electride, count as an atom's unless the density has a maximum there.", "The values leave out spin–orbit coupling."], "values": {"mean_charges_e": {"Ca": 1.36, "Pt": -4.3, "Al": 0.58}, "charges_of_unlike_sites_e": {"Al1": -1.02, "Al2": 1.39}, "mean_basin_volumes_Å3": {"Ca": 14.9, "Pt": 39.2, "Al": 16.2}, "electrons_outside_the_atoms_per_formula_unit": 0.57}, "structure": {"cell": {"a": 4.24, "c": 8.615}, "sites": [["Ca", "1a", 0, 0, 0], ["Pt", "1b", 0, 0, 0.5], ["Al", "2h", 0.5, 0.5, 0.148], ["Al", "4i", 0, 0.5, 0.3349]], "relaxed_in": "r²SCAN", "starting_structure": "a calculated one from the Open Quantum Materials Database"}, "ground_state": {"method": "r²SCAN", "program": "dft", "energy_above_hull_meV_per_atom": 25, "magnetic_order": "none"}, "notes_on_the_results": {"notes": ["The density has maxima away from the nuclei, whose 0.57 electrons per formula unit belong to no atom.", "The cell's one such maximum is faint: on the way to a nearby nucleus the density falls by only 0.37%. The charges of a formula unit's atoms add up to the electrons outside the atoms, and so depend on it too.", "All the electrons outside the atoms lie on bonds between two Al atoms. It's only by convention that they count as no atom's, since our script would give such a maximum between two Si atoms to those atoms.", "Without the faint maxima, the charge of one of Al's sites would be about 0.29 e lower, by a rough estimate that shares each maximum equally among its nearest atoms.", "No other run in this record confirms LAPW's figures.", "The basins leave out 2% of the cell, where the density is under 0.001 electrons per bohr³ or belongs to no atom."]}, "run_times": {"this_property": ["r²SCAN single point with Bader charges (8 atoms, 576 k-points): 19 s on 4 vCPUs (AMD EPYC).", "r²SCAN all-electron LAPW single point with Bader charges (8 atoms, 576 k-points): 77 s on 4 vCPUs (Intel Xeon).", "Together these used 6.4 vCPU-minutes."]}}